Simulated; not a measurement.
{"property": "migration barrier of a dopant or an impurity", "host": "HfSiO4", "host_structure": "zircon-type", "guest": "Be", "defect": "interstitial Be", "charge": 2, "unpaired_electrons": 0, "choice_of_charge": "Only this charge was tried. It needn't be the stable one at a given Fermi level.", "definition": "The highest point of the lowest path that was found on which the guest can travel without end in at least one direction, counted from the defect's lowest form (a form is a relaxed local minimum), at a fixed charge and spin. As for diffusion in equilibrium, the path needn't pass through that form, though a guest that starts there has to get out of it first. The guest may take a host atom's site while that atom stays beside it (within 3.3 Å for the lowest form, unless the path has a lower one, and about 4.7 Å on the way, or 0.3 Å more in the larger cell). It leaves out the energy to form the defect, and any trapping at others.", "method": "Plane-wave PAW DFT in our DFT code, on the host's r²SCAN lattice, with the supercell fixed and all atoms free. Forms were relaxed from many starts and joined by climbing-image elastic bands, in r²SCAN at 420 eV, in 96 sites with one mean-value k-point. The search then went on from its low forms and hops in 324 sites with the Γ point. In all it took 85 relaxations and 52 bands in r²SCAN. r²SCAN's barrier is from single points on the deciding structures, at 520 eV with one mean-value k-point. HSE06's adds to each of those the change from r²SCAN to HSE06 in the 96-site cell, where both relaxed the forms and the bands. HSE06 had no search of its own. The barrier has no spin polarisation. Single points at 420 eV, with the searches' k-points, then tested the lowest form and the highest saddle against r²SCAN's triplet and, if that lay under 2.5 eV above, against a start with opposite spins. Warnings about magnetism can come from those. A charged cell has a uniform background, and no correction, which would nearly cancel in a barrier. There is no zero-point, thermal, spin–orbit or added dispersion term.", "known_errors": "Against measured barriers of interstitials, r²SCAN missed 13 in covalent semiconductors, mostly silicon, by 0.11 eV on average (at worst 0.75 too low); 5 of H, Li and He in TiO₂, SnO₂ and In₂O₃ by 0.42 eV on average (at worst 1.15 too low); and 10 loosely measured ones, most in nitrides, by 0.43 eV on average (at worst 1.15 too low). HSE06 did about as well. None was of a halogen or in HfO₂, ZrO₂ or Al₂O₃, and a measured barrier can include trapping or be along a harder direction. The search can miss a lower form or path. A second one, with other random starts and twice the effort, moved 3 of 97 barriers by over 0.1 eV. VASP, on the same structures, came within 0.02 eV of 18 r²SCAN barriers of closed-shell defects in hosts with a gap, on average, and 0.11 at worst.", "migration_barrier_eV": {"r2SCAN": 0.36, "HSE06": 0.37}, "r2SCAN_barrier_is_for_travel": "along [0 0 1]", "directions": {"about": "These are r²SCAN's as relaxed, and those by extent count from form A. Directions and planes are in the conventional cell, and stand for their equivalents, which together may span more dimensions than one path does. All but the lowest had a lighter search, and so are upper bounds.", "r2SCAN_barriers_by_extent_of_travel_eV": {"along [0 0 1]": 0.37, "in all three dimensions": 2.84}}, "path": {"about": "Structures and energies here are r²SCAN's as relaxed, before the final single points, and energies count from form A. A letter stands for all of a form's copies by symmetry, and a hop may be taken either way. Up to five of the lowest forms are listed, with those on the path. Other atoms than those named may lie well off their sites.", "forms": {"A": {"r2SCAN_energy_eV": 0.0, "is": "Be between the sites. Nearest to the guest are 4 O at 1.61 to 1.66 Å."}, "B": {"r2SCAN_energy_eV": 0.27, "is": "Be between the sites. Nearest to the guest are 4 O at 1.58 to 1.68 Å."}}, "hops": [{"hop": 1, "between": ["A", "B"], "largest_moves": "Be by 0.9 Å", "r2SCAN_energies_along_it_eV": [0.0, 0.17, 0.37, 0.31, 0.27], "is_the_highest": true}], "a_sequence_of_hops_that_repeats": [1, 1], "at_the_highest_saddle": "Nearest to the guest are 3 O at 1.57 to 1.60 Å and 1 O at 2.05 Å."}, "r2SCAN_as_relaxed_by_sites_in_the_supercell_eV": {"96": 0.37, "324": 0.36, "96, for the larger cell's form and saddle": 0.37}, "structures": {"about": "The cells are the host's r²SCAN ones. The atoms are those within 4.5 Å of the guest, in Å from it, as r²SCAN relaxed them. The saddle needn't lie beside the lowest form.", "space_group": "I4_1/amd (141)", "conventional_cell_ang": [[6.582, 0.0, 0.0], [0.0, 6.582, 0.0], [0.0, 0.0, 5.971]], "supercell_ang": [[-9.872, 9.872, 8.957], [9.872, -9.872, 8.957], [9.872, 9.872, -8.957]], "lowest_form": ["Be 0.00 0.00 0.00", "O 1.53 -0.23 -0.47", "O -0.23 1.53 0.47", "O -0.27 -1.32 0.97", "O -1.32 -0.27 -0.97", "Si -1.60 -1.60 0.00", "O 0.57 1.85 -1.88", "O 1.85 0.57 1.88", "Hf 1.92 1.92 0.00", "Si 1.76 -1.52 -1.51", "Si -1.52 1.76 1.52", "Hf -1.55 1.87 -1.56", "Hf 1.87 -1.55 1.56", "O 0.56 -1.56 -2.58", "O -1.56 0.56 2.59", "O 1.81 -2.67 -0.38", "O -2.67 1.81 0.38", "O -1.54 -2.74 -1.10", "O -2.74 -1.54 1.10", "Hf -1.50 -1.53 -3.05", "Hf -1.54 -1.50 3.06", "O -1.50 0.58 -3.38", "O 0.58 -1.50 3.38", "Si 1.78 1.81 -2.97", "Si 1.81 1.78 2.98", "O 3.00 1.80 -1.89", "O 1.80 3.00 1.89", "O 3.00 -1.44 -2.53", "O -1.44 3.00 2.53", "O -1.46 3.86 -1.05", "O 3.86 -1.46 1.05", "O 1.79 3.91 -0.42", "O 3.91 1.79 0.42", "O -3.58 1.79 -1.92", "O 1.79 -3.58 1.93", "O 1.77 0.58 -4.03", "O 0.58 1.77 4.04"], "highest_saddle": ["Be 0.00 0.00 0.00", "O 0.52 -1.38 -0.55", "O 0.51 1.49 -0.03", "O -1.30 -0.29 0.88", "O -1.42 0.46 -1.41", "O 1.71 -0.34 1.49", "Si 1.84 -1.61 0.47", "Hf -1.68 1.90 0.50", "Hf -1.66 -1.70 -1.14", "Si 1.80 1.71 -1.08", "O 1.80 0.49 -2.13", "Si -1.50 -1.57 1.94", "O -0.33 1.79 2.33", "Hf 1.79 1.75 2.00", "O -1.55 -2.74 0.81", "O -0.33 -1.61 -2.94", "Si -1.51 1.69 -2.51", "O 2.95 1.74 0.06", "O -0.30 -1.61 3.01", "O 2.97 -1.61 -0.66", "Hf 1.79 -1.58 -2.61", "O -1.55 2.91 -1.43", "O 1.76 -2.80 1.52", "O -3.62 -1.53 -0.62", "O -0.31 1.71 -3.59", "O 1.72 2.94 -2.10", "O -3.64 1.71 0.02", "O -2.76 1.75 2.36", "Si -1.53 1.74 3.43", "Hf 1.76 -1.59 3.47", "O 1.74 0.51 3.84", "O -1.55 3.86 0.87", "O -1.54 -3.69 -1.49", "O -2.74 -1.50 2.96", "O -2.76 -1.60 -2.97", "O 1.71 3.77 1.49"]}, "warnings_in_any_run_including_those_set_aside": {"cutoff_below_recommended": "The cutoff of 420 eV is below the recommended 500 eV.", "changed_orbitals": "An atom's p, d or f electrons moved to other orbitals or atoms between two SCF runs.", "neb_end_point": "The last end point is at least 0.245 eV higher than another geometry on the same side of the energy maximum, so the barrier from this end point is underestimated.", "lost_moment": "An atom or the cell lost its initial magnetic moment."}, "run_times": ["a first look at one charge, with several r²SCAN relaxations side by side, in our DFT code (97 atoms): 233 s on 16 vCPUs (AMD EPYC).", "a stretch of the search, which is many r²SCAN relaxations and elastic bands, in our DFT code, 2 runs (97 to 325 atoms): 1,956 to 5,132 s each on 16 vCPUs (AMD EPYC).", "r²SCAN single point, in our DFT code, 2 runs (97 atoms): 20 to 27 s each on 16 vCPUs (AMD EPYC).", "r²SCAN single point, at the higher cutoff and on the finer mesh, in our DFT code, 2 runs (325 atoms): 131 to 159 s each on 16 vCPUs (AMD EPYC).", "relaxations in r²SCAN and then in HSE06, in our DFT code (97 atoms): 98 s on 16 vCPUs (AMD EPYC).", "elastic bands in r²SCAN and then in HSE06, with their ends' relaxations, in our DFT code (97 atoms): 312 s on 16 vCPUs (AMD EPYC).", "HSE06 single point, in our DFT code (97 atoms): 63 s on 16 vCPUs (AMD EPYC).", "r²SCAN single points that test a closed shell against spin-polarised states, in our DFT code, 3 runs (97 to 325 atoms): 70 to 571 s each on 16 vCPUs (AMD EPYC)."]}